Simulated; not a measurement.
{"formula": "Y3V2N6", "space_group": "I4/mmm", "property": "Bader charges", "method": {"name": "r²SCAN, with Bader's analysis of the density", "program": "our DFT code", "known_error": "In our tests on over 100 crystals, our DFT code's and VASP's mean charges of an element differed by 0.01 e in the median, and by about 0.3 e at most, in perchlorates, where our DFT code's match a calculation with all the electrons."}, "notes": ["A Bader charge is not an oxidation state: in a salt it's usually smaller, and in an alloy it also counts how the atoms share the space.", "Our own script averages the atoms' charges, and gives any maximum of the density on a bond between two like atoms of a non-metal or metalloid to those atoms.", "Electrons between the atoms, as in an electride, count as an atom's unless the density has a maximum there."], "values": {"mean_charges_e": {"Y": 2.04, "V": 1.88, "N": -1.65}, "mean_basin_volumes_Å3": {"Y": 12.8, "V": 7.5, "N": 13.5}}, "structure": {"cell": {"a": 3.788, "c": 18.703}, "sites": [["Y", "2a", 0, 0, 0], ["Y", "4e", 0, 0, 0.1768], ["V", "4e", 0, 0, 0.3965], ["N", "4e", 0, 0, 0.3011], ["N", "8g", 0, 0.5, 0.085]], "relaxed_in": "r²SCAN", "starting_structure": "a calculated one from the Open Quantum Materials Database"}, "ground_state": {"method": "r²SCAN", "program": "our DFT code", "energy_above_hull_meV_per_atom": 0, "magnetic_order": "none"}, "run_times": {"this_property": ["Our DFT code, r²SCAN single point with Bader charges (11 atoms, 675 k-points): 21 s on 4 vCPUs (AMD EPYC)."]}}